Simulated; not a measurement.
{"formula": "Ni2CoSe4", "space_group": "Cm", "property": "relaxed structure and formation energy", "method": {"name": "r²SCAN", "program": "dft", "known_error": "On magnetic metals in our tests, it missed measured formation enthalpies by 0.08 eV per atom and volumes by 2% on average. Its competing phases and elements may have used any of our builds. Put on one zero, their energies agreed within 0.13 meV per atom in nine of ten, but about one magnetic run in fifty ended in another state."}, "notes": ["A learned potential took the relaxation's first steps, and DFT finished it. No distortion of lower symmetry was looked for, except any that an order of spins or orbitals brings, so the crystal may be unstable against one.", "The hull is built from a list of measured and predicted phases of these elements, in the same method. Most of those were relaxed by a learned potential and then loosely by DFT, which in a few left the potential's cell as it was.", "In our tests the cohesive energies of 22 transition metals missed by 0.4 eV per atom on average, and a compound carries its elements' errors in proportion.", "The states at the Fermi level are averaged over about 0.1 eV.", "A label such as Ni1 counts that element's sites, in the structure's order.", "The formation energy is relative to ferromagnetic fcc Ni, ferromagnetic fcc Co (lower in r²SCAN than its usual form) and trigonal Se.", "The relaxed crystal is itself among the listed phases, one from the Materials Project.", "Without a U, r²SCAN can turn an insulating sulfide or selenide with moments into a metal, as r²SCAN did GaV₄S₈ in our tests, though most such metals had no gap in HSE06 either.", "r²SCAN can give a metal moments that are too large, or that the real one lacks, and can choose the wrong order."], "values": {"formation_energy_eV_per_atom": -0.32, "energy_above_hull_meV_per_atom": 56, "cohesive_energy_eV_per_atom": 3.77, "band_gap_eV": 0.0, "states_at_fermi_level_per_eV_per_atom": 0.43, "unenhanced_sommerfeld_coefficient_mJ_per_K2_per_mol_of_atoms": 1.02, "density_g_per_cm3": 6.95, "volume_Å3_per_atom": 16.81, "magnetic_order": "ferrimagnetic", "kind_of_order_is_decided_in_this_method": true, "net_moment_μB_per_formula_unit": 0.18, "dimensions_of_bonding": 3, "is_polar": true, "nearest_neighbours_Å": {"Co–Se": 2.35, "Ni–Se": 2.38}, "neighbours": {"Ni1": "6 Se at 2.38 to 2.49 Å and 1 Ni at 2.72 Å [NiSe₆ octahedron, angles 81 to 98°]", "Ni2": "6 Se at 2.41 to 2.54 Å, 1 Ni at 2.72 Å and 1 Co at 2.80 Å [NiSe₆ octahedron]", "Co": "6 Se (3 at 2.35, 1 at 2.44 and 2 at 2.47 Å) and 1 Ni at 2.80 Å [CoSe₆ octahedron, angles 82 to 99°]", "Se1": "2 Co at 2.35 Å and 2 Ni at 2.45 and 2.53 Å", "Se2": "1 Co at 2.35 Å and 3 Ni (2 at 2.38 and 1 at 2.41 Å)", "Se3": "1 Co at 2.44 Å and 4 Ni (2 at 2.46 and 2 at 2.49 Å)", "Se4": "3 Ni (1 at 2.47 and 2 at 2.54 Å) and 2 Co at 2.47 Å"}, "shortest_distances_of_other_pairs_Å": {"Co–Co": 3.58}, "lowest_mixture_of_other_formulas": [{"formula": "Ni3Co3Se8", "space_group": "R-3m", "share_of_atoms": 0.5, "formation_energy_eV_per_atom": -0.373, "structure_is_from": "Alexandria"}, {"formula": "Ni5CoSe8", "space_group": "R-3m", "share_of_atoms": 0.5, "formation_energy_eV_per_atom": -0.372, "structure_is_from": "our own calculations"}], "energy_above_that_mixture_meV_per_atom": 53}, "structure": {"cell": {"a": 12.253, "b": 3.577, "c": 6.17, "beta": 119.54}, "sites": [["Ni", "2a", 0, 0, 0], ["Ni", "2a", 0.255, 0, 0.2803], ["Co", "2a", 0.5176, 0, 0.551], ["Se", "2a", 0.1338, 0, 0.8091], ["Se", "2a", 0.3856, 0, 0.7262], ["Se", "2a", 0.6235, 0, 0.304], ["Se", "2a", 0.8943, 0, 0.2528]], "relaxed_in": "r²SCAN", "before_relaxation": {"source": "a calculated one from the Materials Project", "space_group": "Cm", "cell": {"a": 11.991, "b": 3.632, "c": 6.165, "beta": 120.1}, "sites": [["Ni", "2a", 0, 0, 0], ["Ni", "2a", 0.2577, 0, 0.2802], ["Co", "2a", 0.5196, 0, 0.5563], ["Se", "2a", 0.1375, 0, 0.8137], ["Se", "2a", 0.383, 0, 0.7315], ["Se", "2a", 0.6239, 0, 0.304], ["Se", "2a", 0.8961, 0, 0.2584]]}}, "notes_on_the_results": {"notes": ["Through its 6 Se, Ni1 shares a face with 1 Ni, edges with 2 Ni and 4 Co, and corners with 6 Ni (Ni–Se–Ni 128 to 131°). Through its 6 Se, Ni2 shares faces with 1 Ni and 1 Co, edges with 2 Ni, and corners with 6 Ni (Ni–Se–Ni 128 to 131°) and 6 Co. Through its 6 Se, Co shares a face with 1 Ni, edges with 4 Ni and 2 Co, and corners with 6 Ni.", "The crystal lies 56 meV per atom above another structure of this formula, one built by analogy with a form of Ni₂CoS₄, in space group Imma. That structure has a formation energy of −0.376 eV per atom and 17.2 Å³ per atom, and is listed with 14 atoms in its primitive cell. On its own mesh of k-points, that structure's gap is zero in r²SCAN."]}, "run_times": {"relaxation_and_ground_state": ["The learned potential PET-OMat, first guess at the structure, which DFT may not use (7 atoms): 9 s on 4 vCPUs (AMD EPYC).", "r²SCAN single point, 2 runs (7 atoms, spin-polarised): 1.9 min (96 k-points) and 2.0 min (324 k-points, light settings) on 4 vCPUs (AMD EPYC).", "r²SCAN single point (7 atoms, 384 k-points, spin-polarised, light settings): 3.6 min on 16 vCPUs (Intel Xeon).", "r²SCAN relaxation (7 atoms, 384 k-points, spin-polarised, 6 steps): 40 s on 16 vCPUs (AMD EPYC).", "r²SCAN single point, 27 runs: from 28 s (7 atoms, 384 k-points, spin-polarised, light settings) to 4.3 min (14 atoms, 192 k-points, spin-polarised, light settings) on 4 vCPUs, summing to 49 min.", "r²SCAN single point, 3 runs (14 atoms, spin-polarised): from 4 s to 6 s (both of those: 192 k-points, light settings) on one H100 GPU, summing to 15 s.", "r²SCAN single point, 3 runs (14 atoms, spin-polarised, light settings): from 23 s (240 k-points) to 46 s (192 k-points) on 16 vCPUs, summing to 94 s.", "r²SCAN single point (7 atoms, 768 k-points, spin-polarised): 41 s on 16 vCPUs (AMD EPYC).", "r²SCAN relaxation, 2 runs (spin-polarised): 37 s (7 atoms, 288 k-points, 8 steps) and 51 s (14 atoms, 225 k-points, 5 steps) on 16 vCPUs.", "r²SCAN single point with band energies (7 atoms, 768 k-points, bands at 541 k-points, spin-polarised): 1.9 min on 4 vCPUs (AMD EPYC 9R45).", "Together these used 5.8 vCPU-hours and 15 s of an H100."]}}